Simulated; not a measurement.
{"formula": "NaCeSn2Cl8", "space_group": "P-1", "property": "electric field gradients and quadrupole couplings", "method": {"name": "r²SCAN+U (U = 1 eV on Ce)", "program": "dft", "known_error": "In our tests on 74 crystals, none a known magnet or with a U, 83 quadrupole couplings lay typically 10% from the measured ones, but small ones can be far off, and in four salts with nearly degenerate d orbitals Fe's Mössbauer splittings were mostly 1.6 to 3 times too large."}, "notes": ["The gradients are for atoms at rest. Vzz is the tensor's principal value of largest size. A coupling is the size of eQVzz/h, for the isotope's tabulated quadrupole moment Q (Stone, IAEA, INDC(NDS)-0833, 2021). A site's number counts its element's sites in the structure's order.", "Spin–orbit coupling is left out, which can move the gradients at and beside Ce and Sn. In our tests it moved some heavy elements' by next to nothing, and Bi's in Bi₂Se₃ by over half.", "The gradients are those of the magnetic state, whose order, uneven filling of the orbitals or slight distortion can give a site a gradient or an asymmetry that the structure's symmetry forbids. Where it makes a site's atoms differ, the largest is given. An NQR line leaves out the hyperfine field of that order, which would split it.", "The remaining notes are on the crystal's structure and ground state.", "In our tests on UO₂, CeO₂ and CeF₃, the gap in r²SCAN+U was about 1 to 3 eV too narrow (against the measured gaps in Chen and Kaltsoyannis, J. Phys. Chem. C 126, 11426, 2022; Lukens et al., Chemical Science, 2023; and Itoh et al., Journal of Luminescence, 2009).", "r²SCAN+U can choose the wrong magnetic order, or give one to a crystal that really has none."], "caution": "Some of these results are doubtful; see the notes after them.", "structure": {"cell": {"a": 6.248, "b": 6.667, "c": 8.771, "alpha": 90.06, "beta": 88.71, "gamma": 89.62}, "sites": [["Na", "1a", 0, 0, 0], ["Ce", "1b", 0, 0, 0.5], ["Sn", "2i", 0.4875, 0.5026, 0.7619], ["Cl", "2i", 0.2071, 0.8132, 0.253], ["Cl", "2i", 0.2575, 0.8771, 0.738], ["Cl", "2i", 0.2517, 0.338, 0.4597], ["Cl", "2i", 0.2757, 0.333, 0.04]], "relaxed_in": "r²SCAN+U (U = 1 eV on Ce)", "starting_structure": "a calculated one from the Alexandria database"}, "values": {"sites": {"Na": {"Vzz_1e21_V_per_m2": 0.26, "asymmetry": 0.99, "isotope": "23Na", "quadrupole_coupling_size_MHz": 0.663, "highest_NQR_line_MHz": 0.382}, "Ce": {"Vzz_1e21_V_per_m2": null}, "Sn": {"Vzz_1e21_V_per_m2": -10.8, "asymmetry": 0.16}, "Cl1": {"Vzz_1e21_V_per_m2": 6.37, "asymmetry": 0.81, "Vzz_axis": "at 36° to its shortest bond (to Ce)", "isotope": "35Cl", "quadrupole_coupling_size_MHz": 12.6, "highest_NQR_line_MHz": 6.95}, "Cl2": {"Vzz_1e21_V_per_m2": 5.41, "asymmetry": 0.76, "Vzz_axis": "at 37° to its shortest bond (to Ce)", "isotope": "35Cl", "quadrupole_coupling_size_MHz": 10.7, "highest_NQR_line_MHz": 5.84}, "Cl3": {"Vzz_1e21_V_per_m2": 7.81, "asymmetry": 0.52, "Vzz_axis": "towards a neighbouring Sn", "isotope": "35Cl", "quadrupole_coupling_size_MHz": 15.4, "highest_NQR_line_MHz": 8.05}, "Cl4": {"Vzz_1e21_V_per_m2": 9.53, "asymmetry": 0.72, "Vzz_axis": "towards a neighbouring Sn", "isotope": "35Cl", "quadrupole_coupling_size_MHz": 18.8, "highest_NQR_line_MHz": 10.2}}}, "ground_state": {"method": "r²SCAN+U", "program": "dft", "energy_above_hull_meV_per_atom": 51, "magnetic_order": "ferromagnetic", "kind_of_order_is_decided_in_this_method": false}, "notes_on_the_results": {"notes": ["In 10²¹ V/m², Vzz comes out as −5.75 (asymmetry 0.83) at Ce. That isn't given as a value, since the f shell may be partly filled, and this calculation can't be relied on for which of its orbitals are filled.", "By Löwdin's projections, Cl1's p orbital along the axis of Vzz holds 1.74 electrons, and the two across it 1.89 each on average; Cl3's p orbital along the axis of Vzz holds 1.71 electrons, and the two across it 1.87 each on average; Cl4's p orbital along the axis of Vzz holds 1.71 electrons, and the two across it 1.89 each on average. These counts move charge from anions to cations, so they compare only between sites with like neighbours, and to about 0.03 electron. In our tests an imbalance of under 0.2 electron followed the gradient poorly.", "Where the asymmetry is near 1, Vzz's sign and axis say little.", "The remaining notes are on the crystal's structure and ground state.", "The magnetic order is undecided, since the lowest states are too close to rank with confidence.", "The electrons with a U may settle in several states, and this is the lowest that a search found in this cell."]}, "run_times": {"this_property": ["r²SCAN+U single point with electric field gradients (12 atoms, 120 k-points, spin-polarised): 66 s on 16 vCPUs (Intel Xeon).", "r²SCAN+U single point (12 atoms, 120 k-points, spin-polarised): 79 s on 16 vCPUs (Intel Xeon).", "Together these used 39 vCPU-minutes."]}}